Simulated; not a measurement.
{"material": "amorphous LaAlO₃", "defect": "interstitial Cu", "method": "These results are calculated by density functional theory, in the hybrid HSE06 unless a key names another functional. The film is modelled by 6 periodic cells, with no surface, which were chosen from 8 for a low energy and a wide gap. First the learned potential PET-MAD-S 1.6 quenched them from the melt at about 60 K/ps, with springs to keep hot anions from pairing. r²SCAN then aged each by keeping whichever of over 100 local disturbances lowered it, and r²SCAN+rVV10 relaxed it to zero stress. Plain r²SCAN then relaxed its atoms once more. Each site is a random hollow of a cell. The film only relaxes about the defect, and isn't melted or annealed with it, so an impurity that was there during growth may be bonded otherwise. The search can move the defect by a bond or more, and to another place at each charge. Our plane-wave PAW DFT code relaxed each charge at fixed volume and spin, first in r²SCAN (500 eV) from distorted starts and from the neighbouring charges' structures, and then in HSE06 (450 eV) from the best of those, at the k-point (¼, ¼, ¼), with Γ too for the band edges. Spin–orbit coupling and zero-point motion are left out. Charged cells have Kumagai and Oba's correction, and vertical levels that of Gake et al., both in our own code, with the film's dielectric constants from perturbation theory in r²SCAN, at Γ in one to three of its cells.", "known_error": "In our tests, mostly on vacancies, H and main-group guests in oxides and nitrides, a site's thermodynamic level in HSE06 moved by 0.05 eV in VASP at the same structures (root mean square), by 0.2 in a cell four times as large, and by 0.2 with 60% more starts, which moved a mean of six sites by 0.1. Most hardly moved, and a few by 1 eV or more. Those starts moved HSE06's vertical levels by 0.4 eV, and formation energies in both HSE06 and r²SCAN by 0.2, apart from two sites in Si₃N₄. Where we compared them, HSE06's gaps of such cells lay from about 1.5 eV under measured ones (SiO₂ and AlN) to about 1 over (Nb₂O₅), so whether a level near an edge is in a real film's gap isn't settled.", "check_against_measurements": "In HSE06, eleven vertical levels in amorphous oxides were 0.9 eV from measured absorption, photoemission and detrapping energies (root mean square), which misses our bar of 0.6, though an absorption also has the attraction that these leave out. The error in a change was 1.2 eV, against 2.1 for predicting none. HSE06's thermodynamic levels in two silicate glasses failed against redox potentials in melts: under 80% of pairs were in order, and changes were worse than predicting none. A melt compensates each charge and these cells don't, and the errors follow the defect's charge, by about 1 eV for each unit.", "warnings": [], "definitions": "A level is the Fermi level at which two relaxed charges are equal in energy, whatever barrier lies between them. A vertical level keeps the atoms of its first charge, and has no attraction between electron and hole. Each method's edges are its own highest filled and lowest empty levels of the same cell with nothing added. They can be tail states, and they and the film's own traps can lie on the miscoordinated atoms that a fast quench leaves. U is the level at which a charge gains an electron less that at which it loses one. It is given only at sites where every carrier is on or beside the defect, and the spin on the Cu changes in both steps with no bond between anions made or broken, so its mean needn't be the difference of the mean levels. A carrier counts as spread if under about half of it lies in a sphere of 15 atoms' volume. So small a cell can't hold a shallow, hydrogen-like state. A state with no unpaired electron is spin-restricted. Each method has its own state of each charge, which is the lowest that it found, except that one with a spread carrier has to be 0.7 eV lower to count, and one with a carrier trapped elsewhere 0.5 eV. Charges that weren't tried can be lower, as the film itself can trap further carriers. A bond is any contact within 0.45 Å of the covalent radii's sum that no third atom bridges at over 80°. Formation energies have the Fermi level at the method's own valence edge, and exchange atoms with fcc Cu. They leave out what the glass itself gained, where undoing the defect shows a gain. If the Cu held all the change, its formal valence would be the charge. An atom's spin or share is that in its Voronoi cell.", "charges_tried": ["+3", "+2", "+1", "0", "−1"], "site": "3 of 6", "place_angstrom": [0.34, 4.85, 3.48], "the_host_cells_atoms_by_number_of_bonds_in_r2scan": {"Al": {"4": 19, "5": 2}, "La": {"6": 5, "7": 14, "8": 1, "9": 1}, "O": {"3": 23, "4": 38, "5": 2}}, "structure_before_relaxing_made_from_the_r2scan_host": {"lattice_angstrom": [[11.332, 0.289, -0.009], [0.288, 11.696, -0.043], [-0.014, -0.048, 11.391]], "positions_angstrom": {"Al1": [4.22, 6.89, 7.41], "Al2": [6.36, 9.76, 7.39], "Al3": [9.14, 10.61, 2.64], "Al4": [6.61, 5.69, 11.42], "Al5": [6.02, 2.15, 4.17], "Al6": [5.39, 3.03, 1.18], "Al7": [9.27, 9.07, 5.25], "Al8": [6.73, 0.78, 8.24], "Al9": [10.69, 9.24, 0.41], "Al10": [2.46, 10.74, 2.76], "Al11": [7.41, 11.11, 5.25], "Al12": [1.83, 2.21, 9.28], "Al13": [9.64, 5.77, 4.71], "Al14": [2.27, 3.76, 0.57], "Al15": [2.52, 9.67, 0.08], "Al16": [8.37, 2.14, 6.21], "Al17": [7.69, 10.4, 10.29], "Al18": [0.33, 8.42, 3.4], "Al19": [1.83, 5.72, 2.81], "Al20": [10.42, 1.6, 8.35], "Al21": [4.08, 7.48, 1.73], "La22": [7.16, 7.53, 2.71], "La23": [0.74, 7.24, 6.71], "La24": [10.28, 5.28, 1.05], "La25": [4.07, 8.84, 4.82], "La26": [1.41, 10.44, 8.62], "La27": [11.18, 1.09, 0.65], "La28": [5.16, 8.24, 10.09], "La29": [1.58, 6.44, 10.12], "La30": [5.7, 11.02, 2.06], "La31": [7.32, 6.85, 6.57], "La32": [8.86, 7.44, 9.9], "La33": [4.57, 4.0, 8.62], "La34": [3.71, 0.55, 6.22], "La35": [1.33, 3.65, 6.16], "La36": [4.19, 0.34, 10.24], "La37": [10.05, 4.83, 7.87], "La38": [11.36, 0.13, 5.2], "La39": [4.44, 5.01, 4.81], "La40": [2.5, 2.06, 3.14], "La41": [8.19, 2.7, 10.36], "La42": [8.75, 2.63, 3.09], "O43": [0.9, 5.41, 8.15], "O44": [11.14, 5.66, 5.6], "O45": [5.4, 5.62, 7.05], "O46": [6.68, 6.4, 9.81], "O47": [0.99, 8.23, 8.74], "O48": [1.59, 5.32, 1.06], "O49": [2.4, 3.65, 10.2], "O50": [7.17, 2.9, 5.22], "O51": [5.68, 11.31, 8.11], "O52": [2.44, 10.52, 6.48], "O53": [1.12, 2.66, 1.25], "O54": [5.78, 10.42, 5.69], "O55": [2.11, 4.34, 3.9], "O56": [7.66, 9.73, 2.36], "O57": [4.38, 2.38, 4.61], "O58": [1.89, 9.23, 3.41], "O59": [7.91, 9.44, 6.34], "O60": [3.21, 10.84, 1.17], "O61": [9.77, 1.91, 5.15], "O62": [5.22, 8.37, 7.45], "O63": [3.37, 9.92, 9.95], "O64": [4.96, 8.77, 2.56], "O65": [3.75, 3.53, 1.46], "O66": [8.91, 7.47, 4.58], "O67": [0.89, 0.22, 2.89], "O68": [9.0, 2.55, 7.82], "O69": [10.5, 9.46, 2.22], "O70": [1.67, 1.52, 5.32], "O71": [3.71, 6.55, 9.04], "O72": [6.22, 3.98, 11.37], "O73": [3.38, 6.54, 3.02], "O74": [3.4, 4.09, 6.66], "O75": [10.83, 7.5, 11.33], "O76": [9.23, 0.47, 2.06], "O77": [9.17, 9.74, -0.37], "O78": [10.13, 1.41, 10.04], "O79": [1.7, 0.75, 10.23], "O80": [11.07, 11.86, 7.42], "O81": [11.04, 9.12, 5.07], "O82": [8.59, 5.1, 5.97], "O83": [5.89, 6.99, 4.61], "O84": [8.08, 6.33, 0.85], "O85": [9.42, 4.93, 10.08], "O86": [7.49, 0.6, 6.64], "O87": [9.46, 3.07, 0.93], "O88": [0.76, 9.86, 11.37], "O89": [0.43, 2.48, 8.23], "O90": [7.25, 9.23, 8.97], "O91": [6.58, 0.5, 3.95], "O92": [6.18, 2.37, 8.69], "O93": [3.1, 7.04, 6.08], "O94": [3.8, 11.29, 3.76], "O95": [7.56, 0.32, 9.71], "O96": [3.06, 8.03, 0.41], "O97": [5.42, 6.73, 0.87], "O98": [9.02, 10.65, 4.44], "O99": [5.25, 1.35, 0.69], "O100": [0.45, 6.73, 3.13], "O101": [9.46, 4.92, 3.2], "O102": [3.29, 1.79, 8.36], "O103": [9.52, 7.13, 7.76], "O104": [6.15, 10.3, -0.23], "O105": [6.32, 3.06, 2.68], "Cu106": [0.34, 4.85, 3.48]}}, "gap_in_hse06_ev": 5.32, "gap_in_r2scan_ev": 4.25, "levels": [{"charges": "+3/+2", "above_valence_edge_in_hse06_ev": 0.86, "below_conduction_edge_in_hse06_ev": 4.47, "above_valence_edge_in_r2scan_ev": -0.37, "notes_on_hse06": ["Here a carrier lies mainly on the film's atoms beyond the defect's first neighbours at charge +3, in a trap that the film has anyway or that the defect made."]}, {"charges": "+2/+1", "above_valence_edge_in_hse06_ev": 1.71, "below_conduction_edge_in_hse06_ev": 3.61, "above_valence_edge_in_r2scan_ev": 1.03}, {"charges": "+1/0", "above_valence_edge_in_hse06_ev": 4.27, "below_conduction_edge_in_hse06_ev": 1.06, "above_valence_edge_in_r2scan_ev": 3.46}, {"charges": "0/−1", "above_valence_edge_in_hse06_ev": 3.9, "below_conduction_edge_in_hse06_ev": 1.42, "above_valence_edge_in_r2scan_ev": 3.0}, {"charges": "+1/−1", "above_valence_edge_in_hse06_ev": 4.09, "below_conduction_edge_in_hse06_ev": 1.24, "above_valence_edge_in_r2scan_ev": 3.23}], "vertical_levels": [{"from_charge": "+2", "to_charge": "+1", "above_valence_edge_in_hse06_ev": 3.26, "below_conduction_edge_in_hse06_ev": 2.07}, {"from_charge": "+1", "to_charge": "+2", "above_valence_edge_in_hse06_ev": 0.05, "below_conduction_edge_in_hse06_ev": 5.27}, {"from_charge": "0", "to_charge": "+1", "above_valence_edge_in_hse06_ev": 2.75, "below_conduction_edge_in_hse06_ev": 2.57}, {"from_charge": "0", "to_charge": "−1", "above_valence_edge_in_hse06_ev": 5.26, "below_conduction_edge_in_hse06_ev": 0.06}, {"from_charge": "−1", "to_charge": "0", "above_valence_edge_in_hse06_ev": 2.46, "below_conduction_edge_in_hse06_ev": 2.86}], "u_by_charge_in_hse06_ev": {"+1": 2.55, "0": -0.36}, "states_in_hse06": [{"charge": "+3", "unpaired_electrons": 2, "carriers": "some trapped elsewhere in the film", "lowest_of_the_charges_tried_at_fermi_levels": "below 0.86 eV", "formation_energy_in_r2scan_ev": -1.23, "correction_included_in_hse06_ev": 1.37, "bonds_of_the_added_Cu": "O at 1.87, O at 1.90, O at 1.92, O at 2.14 Å", "atoms_with_most_spin": [{"atom": "Cu106", "spin": 0.67}, {"atom": "O45", "spin": 0.57, "from_the_added_atom_angstrom": 5.3, "bonds": "Al at 1.92, La at 2.33, La at 2.33 Å"}, {"atom": "O74", "spin": 0.4, "from_the_added_atom_angstrom": 5.5, "bonds": "Al at 1.87, La at 2.36, La at 2.53, La at 2.67 Å"}, {"atom": "O82", "spin": 0.15, "from_the_added_atom_angstrom": 1.9, "bonds": "Al at 1.90, Cu at 1.92, La at 2.35, La at 2.43 Å"}], "other_minima": [{"uncorrected_energy_over_this_in_hse06_ev": 0.64, "unpaired_electrons": 2, "carriers": "on or beside the defect"}, {"uncorrected_energy_over_this_in_hse06_ev": 0.68, "unpaired_electrons": 0, "carriers": "on or beside the defect"}], "unpaired_electrons_tried_in_either_method": [0, 2], "starts": {"HSE06": 3, "r²SCAN": 22}, "largest_force_ev_per_angstrom": 0.037, "relaxed_positions_of_atoms_that_moved_over_0.15_angstrom": {"Al1": [4.25, 6.68, 7.21], "Al2": [6.51, 9.6, 7.22], "Al4": [6.57, 5.63, 11.68], "Al5": [5.84, 2.25, 4.2], "Al11": [7.38, 11.39, 5.11], "Al12": [1.89, 2.36, 9.16], "Al13": [10.37, 6.22, 4.11], "Al16": [8.22, 2.59, 6.29], "Al18": [0.34, 8.57, 3.43], "La24": [10.26, 5.08, 0.9], "La26": [1.35, 10.52, 8.74], "La28": [5.11, 8.32, 9.76], "La31": [7.6, 6.55, 6.36], "La33": [4.73, 4.09, 8.9], "La35": [1.97, 3.9, 6.31], "La36": [4.36, 0.31, 10.17], "La37": [10.25, 4.71, 8.12], "La38": [11.38, 0.3, 5.34], "La39": [4.67, 5.01, 4.02], "La40": [2.33, 2.13, 3.2], "La41": [8.11, 2.52, 10.36], "La42": [8.51, 2.55, 2.99], "O43": [1.09, 5.41, 8.08], "O45": [5.8, 5.58, 7.47], "O46": [6.53, 6.54, 10.2], "O50": [6.96, 3.1, 5.16], "O51": [5.73, 11.18, 7.99], "O52": [2.31, 10.81, 6.56], "O54": [5.99, 10.39, 5.56], "O57": [4.21, 2.45, 4.69], "O59": [8.03, 9.01, 6.39], "O61": [9.61, 2.16, 5.13], "O62": [5.31, 8.23, 7.21], "O66": [9.11, 7.45, 4.42], "O68": [8.89, 2.46, 7.99], "O70": [1.53, 1.81, 5.36], "O73": [3.26, 6.71, 3.02], "O74": [4.07, 4.97, 6.47], "O79": [2.03, 0.82, 9.95], "O82": [8.77, 4.42, 6.32], "O83": [5.98, 6.81, 4.55], "O84": [8.11, 6.17, 1.04], "O85": [9.29, 4.81, 10.16], "O86": [7.41, 0.82, 6.51], "O87": [9.32, 2.95, 0.94], "O91": [6.55, 0.7, 3.8], "O92": [6.0, 2.17, 8.82], "O93": [2.96, 7.34, 6.15], "O95": [7.61, 0.22, 9.59], "O96": [3.23, 8.0, 0.34], "O97": [5.44, 6.33, 1.46], "O100": [0.37, 6.78, 3.27], "O101": [9.84, 4.8, 3.26], "O102": [3.18, 2.48, 7.93], "O103": [9.47, 6.87, 7.83], "O105": [6.08, 3.23, 2.71], "Cu106": [-1.1, 3.63, 5.17]}}, {"charge": "+2", "unpaired_electrons": 1, "carriers": "on or beside the defect", "lowest_of_the_charges_tried_at_fermi_levels": "above 0.86 eV and below 1.71 eV", "formation_energy_in_r2scan_ev": -1.59, "correction_included_in_hse06_ev": 0.83, "bonds_of_the_added_Cu": "O at 1.88, O at 1.89, O at 1.93, O at 2.01 Å", "atoms_with_most_spin": [{"atom": "Cu106", "spin": 0.67}, {"atom": "O82", "spin": 0.14, "from_the_added_atom_angstrom": 1.9, "bonds": "Cu at 1.89, Al at 1.91, La at 2.35, La at 2.42 Å"}], "other_minima": [{"uncorrected_energy_over_this_in_hse06_ev": 0.06, "unpaired_electrons": 1}, {"uncorrected_energy_over_this_in_hse06_ev": 0.42, "unpaired_electrons": 1}], "unpaired_electrons_tried_in_either_method": [1], "starts": {"HSE06": 3, "r²SCAN": 16}, "largest_force_ev_per_angstrom": 0.023, "relaxed_positions_of_atoms_that_moved_over_0.15_angstrom": {"Al2": [6.5, 9.68, 7.31], "Al5": [5.83, 2.25, 4.12], "Al11": [7.39, 11.39, 5.12], "Al13": [10.33, 6.32, 4.08], "Al16": [8.1, 2.62, 6.32], "La24": [10.25, 5.07, 0.9], "La31": [7.48, 6.63, 6.46], "La35": [1.47, 3.72, 6.3], "La37": [10.14, 4.71, 8.15], "La40": [2.31, 2.13, 3.17], "La41": [8.04, 2.54, 10.37], "La42": [8.49, 2.47, 2.94], "O44": [10.97, 5.64, 5.56], "O50": [6.75, 3.12, 5.26], "O52": [2.29, 10.67, 6.53], "O53": [0.9, 2.75, 1.23], "O54": [5.99, 10.41, 5.59], "O57": [4.18, 2.31, 4.55], "O59": [8.02, 9.09, 6.45], "O61": [9.49, 2.27, 5.13], "O65": [3.6, 3.36, 1.4], "O66": [9.04, 7.51, 4.38], "O68": [8.88, 2.45, 7.98], "O70": [1.55, 1.61, 5.38], "O82": [8.56, 4.46, 6.43], "O85": [9.32, 4.82, 10.18], "O86": [7.41, 0.81, 6.52], "O87": [9.29, 2.97, 0.94], "O91": [6.6, 0.7, 3.8], "O99": [5.39, 1.36, 0.59], "O101": [9.77, 4.87, 3.25], "O103": [9.49, 6.91, 7.82], "O105": [6.14, 3.19, 2.65], "Cu106": [-1.46, 3.82, 5.12]}}, {"charge": "+1", "unpaired_electrons": 0, "carriers": "on or beside the defect", "lowest_of_the_charges_tried_at_fermi_levels": "above 1.71 eV and below 4.09 eV", "formation_energy_in_r2scan_ev": -0.56, "correction_included_in_hse06_ev": 0.26, "bonds_of_the_added_Cu": "O at 1.88, O at 1.88, O at 2.26 Å", "other_minima": [{"uncorrected_energy_over_this_in_hse06_ev": 0.09, "unpaired_electrons": 0}], "unpaired_electrons_tried_in_either_method": [0, 2], "starts": {"HSE06": 2, "r²SCAN": 16}, "largest_force_ev_per_angstrom": 0.027, "relaxed_positions_of_atoms_that_moved_over_0.15_angstrom": {"Al13": [9.53, 5.75, 4.83], "La35": [1.39, 3.58, 6.34], "O55": [1.97, 4.34, 3.82], "O101": [9.62, 4.81, 3.33], "Cu106": [0.11, 4.21, 3.67]}}, {"charge": "0", "unpaired_electrons": 1, "carriers": "on or beside the defect", "formation_energy_in_r2scan_ev": 2.9, "bonds_of_the_added_Cu": "O at 2.06, O at 2.14, La at 2.96 Å", "atoms_with_most_spin": [{"atom": "Cu106", "spin": 0.44}], "other_minima": [{"uncorrected_energy_over_this_in_hse06_ev": 0.2, "unpaired_electrons": 1}], "unpaired_electrons_tried_in_either_method": [1], "starts": {"HSE06": 3, "r²SCAN": 18}, "largest_force_ev_per_angstrom": 0.023, "relaxed_positions_of_atoms_that_moved_over_0.15_angstrom": {"O53": [1.28, 2.53, 1.11], "Cu106": [0.03, 3.8, 3.63]}}, {"charge": "−1", "unpaired_electrons": 0, "carriers": "on or beside the defect", "lowest_of_the_charges_tried_at_fermi_levels": "above 4.09 eV", "formation_energy_in_r2scan_ev": 5.89, "correction_included_in_hse06_ev": -0.06, "bonds_of_the_added_Cu": "O at 2.42, La at 2.87, La at 2.90, La at 2.98, La at 3.05 Å", "unpaired_electrons_tried_in_either_method": [0], "starts": {"HSE06": 1, "r²SCAN": 15}, "largest_force_ev_per_angstrom": 0.016, "relaxed_positions_of_atoms_that_moved_over_0.15_angstrom": {"O53": [1.43, 2.4, 1.03], "O61": [9.68, 1.8, 5.18], "O79": [1.7, 0.68, 10.09], "O84": [8.07, 6.42, 0.74], "O101": [8.99, 5.28, 3.14], "Cu106": [0.03, 3.52, 3.47]}}]}